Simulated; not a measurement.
{"formula": "Pd4CuAgAu2", "space_group": "P4/mmm", "property": "orbital make-up of the electronic states", "method": {"name": "r²SCAN, with Löwdin's projections of the states", "program": "our DFT code", "known_error": "In our tests on 61 crystals, our DFT code and VASP agreed within 0.05 eV on a centre and 1 point on a share nine times in ten, but another choice of orbitals often changes a share by 10 to 60% of itself, and typically moves a centre by 0.1 eV, or by 0.3 for an early metal's d and 0.7 for a metal's p."}, "notes": ["Our DFT code projects the states on free atoms' orbitals, made orthogonal by Löwdin's method, and our own script averages over energy, so counts and shares are approximate.", "A shell's centre is the mean energy of the middle 80% of its filled states, over all its element's atoms, and its marks are the means around their 10% and 90% points. Its count includes its share of the bonds, so a formally empty shell has one too.", "Energies are from the Fermi level, and states are counted down to −12 eV. A shell may have gaps between its marks, so its centre is a mean and needn't be a level. Weight in a distant band can pull a mark far out, and the centre too.", "Densities of states are of both spins, and are converged to about 5%, except beside narrow peaks and in dips. Those at the Fermi level are averaged over about 0.1 eV, so beside a steep edge they take in its tail.", "The rest of the states lies in shells that aren't named, such as most elements' outer s, or in no orbital, as between the atoms. Most metals' empty p shells aren't projected on, so their neighbours' counts and shares take in part of that weight.", "These states are calculated without spin–orbit coupling, which would split Au 5d."], "caution": "The crystal's structure or ground state is in some doubt; see the notes after the results.", "values": {"filled_shells": {"Pd 4d": {"electrons_per_atom": 9.4, "centre_eV": -2.14, "lower_mark_eV": -4.7, "upper_mark_eV": -0.5}, "Cu 3d": {"electrons_per_atom": 9.8, "centre_eV": -1.99, "lower_mark_eV": -3.4, "upper_mark_eV": -0.9}, "Ag 4d": {"electrons_per_atom": 9.8, "centre_eV": -4.3, "lower_mark_eV": -5.7, "upper_mark_eV": -2.1}, "Au 5d": {"electrons_per_atom": 9.7, "centre_eV": -4.1, "lower_mark_eV": -5.5, "upper_mark_eV": -1.4}}, "states_at_the_fermi_level_per_eV_per_atom": 0.49, "mean_states_per_eV_per_atom_in_ranges_from_the_fermi_level": {"−1.5 to 0 eV": 1.8, "−0.3 to 0 eV": 0.73, "0 to 0.3 eV": 0.4, "0 to 1.5 eV": 0.29}, "shares_at_the_fermi_level_percent": {"Pd 4d": 60, "Au 5d": 9, "Cu 3d": 4, "Ag 4d": 2, "the rest": 25}, "states_at_the_fermi_level_per_eV_per_atom_of_its_element": {"Pd 4d": 0.59, "Cu 3d": 0.16, "Ag 4d": 0.074, "Au 5d": 0.17}}, "structure": {"cell": {"a": 3.968, "c": 7.847}, "sites": [["Pd", "4i", 0, 0.5, 0.2414], ["Cu", "1a", 0, 0, 0], ["Ag", "1d", 0.5, 0.5, 0.5], ["Au", "1b", 0, 0, 0.5], ["Au", "1c", 0.5, 0.5, 0]], "relaxed_in": "r²SCAN", "starting_structure": "a calculated one from the Alexandria database"}, "ground_state": {"method": "r²SCAN", "program": "our DFT code", "energy_above_hull_meV_per_atom": 21, "magnetic_order": "none"}, "notes_on_the_results": {"notes": ["Within 1.5 eV of the Fermi level the density of states, per eV and atom and averaged over about 0.1 eV, is highest (2.50) at −1.25 eV. Within 1.5 eV of the Fermi level it is lowest (0.18) at the upper end of that range.", "The remaining notes are on the crystal's structure and ground state.", "The crystal's relaxation moved far from the starting structure."]}, "run_times": {"this_property": ["Our DFT code, r²SCAN single point with density of states (8 atoms, 405 k-points, 2,601-point k-mesh for the density of states): 17 s on 16 vCPUs (AMD EPYC)."]}}